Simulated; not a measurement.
{"formula": "CsCo2As2", "space_group": "I4/mmm", "property": "relaxed structure and formation energy", "method": {"name": "r²SCAN", "program": "dft", "known_error": "On compounds other than oxides and halides in our tests, it missed measured formation enthalpies by 0.06 eV per atom and volumes by 1.6% on average. Its competing phases and elements may have used any of our builds. Put on one zero, their energies agreed within 0.13 meV per atom in nine of ten, but about one magnetic run in fifty ended in another state."}, "notes": ["A learned potential took the relaxation's first steps, and DFT finished it. No distortion of lower symmetry was looked for, except any that an order of spins or orbitals brings, so the crystal may be unstable against one.", "The hull is built from a list of measured and predicted phases of these elements, in the same method. Most of those were relaxed by a learned potential and then loosely by DFT, which in a few left the potential's cell as it was.", "In our tests the cohesive energies of 22 transition metals missed by 0.4 eV per atom on average, and a compound carries its elements' errors in proportion.", "The states at the Fermi level are averaged over about 0.1 eV.", "The formation energy is relative to bcc Cs, ferromagnetic fcc Co (lower in r²SCAN than its usual form) and black As (not its usual form).", "Our list of phases has no other structure of this formula, so none was compared.", "The relaxed crystal is itself among the listed phases, one from the Materials Project.", "r²SCAN puts the magnetic metals Cr, Fe and Co too low in energy beside many of their compounds, so one that has been made can seem unstable, most of all where that element is among its competing phases. In our tests, the formation energies of CoSb, Co₂P, Zr₂Co, HfCo₂, FeGe, FeSi and Cr₃Si lay about 0.1 to 0.2 eV per atom above measured ones, but those of Pt's alloys with Cr or Fe (CrPt₃, FePt, FePt₃ and Fe₃Pt) lay about as far below."], "structure": {"cell": {"a": 3.778, "c": 15.041}, "sites": [["Cs", "2a", 0, 0, 0], ["Co", "4d", 0, 0.5, 0.25], ["As", "4e", 0, 0, 0.336]], "relaxed_in": "r²SCAN", "before_relaxation": {"source": "a calculated one from the Materials Project", "space_group": "I4/mmm", "cell": {"a": 3.784, "c": 15.01}, "sites": [["Cs", "2a", 0, 0, 0], ["Co", "4d", 0, 0.5, 0.25], ["As", "4e", 0, 0, 0.336]]}}, "values": {"formation_energy_eV_per_atom": -0.371, "energy_above_hull_meV_per_atom": 0, "cohesive_energy_eV_per_atom": 3.55, "band_gap_eV": 0.0, "states_at_fermi_level_per_eV_per_atom": 0.35, "unenhanced_sommerfeld_coefficient_mJ_per_K2_per_mol_of_atoms": 0.84, "density_g_per_cm3": 6.2, "volume_Å3_per_atom": 21.46, "magnetic_order": "none", "dimensions_of_bonding": 3, "is_polar": false, "nearest_neighbours_Å": {"Co–As": 2.29, "Cs–As": 3.64}, "neighbours": {"Cs": "8 As at 3.64 Å [distorted CsAs₈ cube]", "Co": "4 As at 2.29 Å and 4 Co at 2.67 Å [CoAs₄ tetrahedron]", "As": "4 Co at 2.29 Å and 4 Cs at 3.64 Å"}, "shortest_distances_of_other_pairs_Å": {"Cs–Cs": 3.78}, "lowest_mixture_of_other_formulas": [{"formula": "Cs2As3", "space_group": "Fmmm", "share_of_atoms": 0.5, "formation_energy_eV_per_atom": -0.59, "structure_is_from": "the Materials Project"}, {"formula": "Co", "share_of_atoms": 0.35}, {"formula": "CoAs2", "space_group": "P2_1/c", "share_of_atoms": 0.15, "formation_energy_eV_per_atom": -0.277, "structure_is_from": "the Materials Project"}], "energy_above_that_mixture_meV_per_atom": -34}, "notes_on_the_results": {"notes": ["Through its 4 As, Co shares edges with 4 Co, and corners with 4 Co (Co–As–Co 111°). That count leaves out Cs.", "No lower state came from starting with parallel or opposed spins."]}, "run_times": {"relaxation_and_ground_state": ["r²SCAN single point, 12 runs: from 9 s (5 atoms, 400 k-points, light settings) to 36 s (10 atoms, 200 k-points, spin-polarised, light settings) on 4 vCPUs (Intel Xeon), summing to 3.5 min.", "r²SCAN single point (10 atoms, 288 k-points, spin-polarised, light settings): 13 s on 16 vCPUs (Intel Xeon).", "r²SCAN relaxation (5 atoms, 400 k-points, 5 steps): 21 s on 4 vCPUs (Intel Xeon).", "r²SCAN single point with band energies (5 atoms, 512 k-points, bands at 184 k-points): 26 s on 4 vCPUs (Intel Xeon).", "Together these used 20 vCPU-minutes."]}}